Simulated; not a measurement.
{"formula": "AgInS2", "space_group": "I-42d", "property": "relaxed structure and ground state", "method": {"name": "LDA", "program": "dft", "in_general": "The crystal is relaxed with density functional theory in a plane-wave PAW code, using LDA, the local density approximation, with spin. DFT starts from a learned potential's guess (PET-MAD or PET-OMat) where that lies near the starting structure, and from the starting structure too where the guess goes far. A few collinear magnetic orders are tried wherever a moment survives, and the relaxation keeps the starting symmetry unless such an order lowers it. All this is at 0 K, for perfectly ordered crystals, without zero-point energy, spin–orbit coupling, a Hubbard U or long-range dispersion forces.", "caveats": ["Its PAW files were made for PBE, and in tests two programs' LDA formation energies typically differed by 0.01 eV per atom, and by 0.02 in oxides."]}, "structure": {"cell": {"a": 5.727, "c": 11.247}, "sites": [["Ag", "4a", 0, 0, 0], ["In", "4b", 0, 0, 0.5], ["S", "8d", 0.252, 0.25, 0.125]], "relaxed_in": "LDA", "starting_structure": "a measured one from the Crystallography Open Database", "before_relaxation": {"space_group": "I-42d", "cell": {"a": 5.876, "c": 11.198}, "sites": [["Ag", "4a", 0, 0, 0], ["In", "4b", 0, 0, 0.5], ["S", "8d", 0.2639, 0.25, 0.125]]}}, "values": {"volume_Å3_per_atom": 23.06, "density_g_per_cm3": 5.16, "formation_energy_eV_per_atom": -0.435, "band_gap_eV": 0.19, "least_direct_gap_eV": 0.19, "magnetic_order": "none"}, "measured": ["Measured at an unlisted temperature: a = 5.876 Å and c = 11.198 Å (Vaipolin et al., Crystal Research and Technology, 1988; COD 1509402). The relaxed volume is 4.6% smaller. In the measured cell, the relaxed fractional coordinates put every atom within 0.07 Å of its measured place."], "notes_on_the_results": {"notes": ["Relaxed AgInS₂: space group I-42d, 8 atoms in the primitive cell, 23.06 Å³ per atom, 5.16 g/cm³", "Neighbours: Ag has 4 S at 2.47 Å [AgS₄ tetrahedron]. In has 4 S at 2.46 Å [InS₄ tetrahedron]. S has 2 In at 2.46 Å and 2 Ag at 2.47 Å.", "Formation energy: −0.435 eV per atom, from fcc Ag (space group Fm-3m), tetragonal In (space group I4/mmm) and orthorhombic S₈ (space group Fddd).", "Magnetism: no moments survive from a start with parallel spins.", "Band gap (LDA): 0.19 eV, direct, at Γ."]}, "run_times": {"this_calculation": ["LDA single point, 5 runs (8 atoms): from 3 s (75 k-points, light settings) to 13 s (256 k-points) on 4 vCPUs, summing to 47 s.", "LDA relaxation (8 atoms, 5×5×5 k-mesh, 5 steps): 13 s on 4 vCPUs (Intel Xeon).", "LDA single point with band energies, 3 runs (8 atoms, 147 k-points): from 9 s (bands at 3 k-points) to 17 s (bands at 70 k-points) on 4 vCPUs (Intel Xeon), summing to 35 s.", "Together these used 6.3 vCPU-minutes."]}}